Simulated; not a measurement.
{"formula": "K7SrBi2B15O30", "space_group": "R32", "property": "electric field gradients and quadrupole couplings", "method": {"name": "r²SCAN", "program": "dft", "known_error": "In our tests on 74 crystals, 83 quadrupole couplings of various elements lay typically 10% from the measured ones, and within 25% four times in five, though small ones can be far off."}, "notes": ["The gradients are for atoms at rest. Vzz is the tensor's principal value of largest size. A coupling is the size of eQVzz/h, for the isotope's tabulated quadrupole moment Q (Stone, IAEA, INDC(NDS)-0833, 2021, and for Bi arXiv:2503.19488). A site's number counts its element's sites in the structure's order. The gradients are calculated with harder PAW data than usual, which can change the gradients at elements other than Bi by about a tenth.", "Spin–orbit coupling is left out, which can move the gradients at and beside Bi. In our tests it moved some heavy elements' by next to nothing, and Bi's in Bi₂Se₃ by over half.", "The remaining notes are on the crystal's structure and ground state.", "With spin–orbit coupling a gap in r²SCAN is usually too narrow, so it needn't be nearer the real one than the gap without."], "caution": "Some of these results are doubtful; see the notes after them.", "values": {"sites": {"K1": {"Vzz_1e21_V_per_m2": 1.56, "asymmetry": 0.0, "isotope": "39K", "quadrupole_coupling_size_MHz": 2.27, "highest_NQR_line_MHz": 1.13}, "K2": {"Vzz_1e21_V_per_m2": -3.1, "asymmetry": 0.06, "isotope": "39K", "quadrupole_coupling_size_MHz": 4.52, "highest_NQR_line_MHz": 2.26}, "K3": {"Vzz_1e21_V_per_m2": -2.02, "asymmetry": 0.12, "isotope": "39K", "quadrupole_coupling_size_MHz": 2.95, "highest_NQR_line_MHz": 1.48}, "Sr": {"Vzz_1e21_V_per_m2": -12.9, "asymmetry": 0.0, "isotope": "87Sr", "quadrupole_coupling_size_MHz": 95.5, "highest_NQR_line_MHz": 15.9}, "Bi": {"Vzz_1e21_V_per_m2": -2.88, "asymmetry": 0.0, "Vzz_axis": "along c", "isotope": "209Bi", "quadrupole_coupling_size_MHz": 29.3, "highest_NQR_line_MHz": 4.89}, "B1": {"Vzz_1e21_V_per_m2": -0.34, "asymmetry": 0.04, "isotope": "11B", "quadrupole_coupling_size_MHz": 0.332, "highest_NQR_line_MHz": 0.166}, "B2": {"Vzz_1e21_V_per_m2": 2.99, "asymmetry": 0.41, "isotope": "11B", "quadrupole_coupling_size_MHz": 2.93, "highest_NQR_line_MHz": 1.51}, "B3": {"Vzz_1e21_V_per_m2": 2.99, "asymmetry": 0.45, "isotope": "11B", "quadrupole_coupling_size_MHz": 2.93, "highest_NQR_line_MHz": 1.52}, "O1": {"Vzz_1e21_V_per_m2": 8.32, "asymmetry": 0.2, "isotope": "17O", "quadrupole_coupling_size_MHz": 5.15, "highest_NQR_line_MHz": 1.53}, "O2": {"Vzz_1e21_V_per_m2": 7.4, "asymmetry": 0.66, "isotope": "17O", "quadrupole_coupling_size_MHz": 4.58, "highest_NQR_line_MHz": 1.28}, "O3": {"Vzz_1e21_V_per_m2": 8.16, "asymmetry": 0.12, "isotope": "17O", "quadrupole_coupling_size_MHz": 5.05, "highest_NQR_line_MHz": 1.51}, "O4": {"Vzz_1e21_V_per_m2": 5.03, "asymmetry": 0.99, "isotope": "17O", "quadrupole_coupling_size_MHz": 3.12, "highest_NQR_line_MHz": 0.826}, "O5": {"Vzz_1e21_V_per_m2": -5.46, "asymmetry": 0.75, "isotope": "17O", "quadrupole_coupling_size_MHz": 3.38, "highest_NQR_line_MHz": 0.931}}}, "structure": {"cell": {"a": 13.381, "c": 15.277}, "sites": [["K", "3a", 0, 0, 0], ["K", "9d", 0.5103, 0, 0], ["K", "9e", 0.5272, 0, 0.5], ["Sr", "3b", 0, 0, 0.5], ["Bi", "6c", 0, 0, 0.2659], ["B", "9d", 0.2496, 0, 0], ["B", "18f", 0.0831, 0.5229, 0.2828], ["B", "18f", 0.0966, 0.5332, 0.8008], ["O", "18f", 0.0104, 0.1897, 0.0776], ["O", "18f", 0.0199, 0.5202, 0.2092], ["O", "18f", 0.0316, 0.4359, 0.344], ["O", "18f", 0.0553, 0.9129, 0.6243], ["O", "18f", 0.0575, 0.8797, 0.1973]], "relaxed_in": "r²SCAN", "starting_structure": "a measured one from the Crystallography Open Database"}, "ground_state": {"method": "r²SCAN", "program": "dft", "energy_above_hull_meV_per_atom": 11, "magnetic_order": "none"}, "notes_on_the_results": {"notes": ["By Löwdin's projections, Bi's p orbital along the axis of Vzz holds 0.49 electrons, and the two across it 0.48 each on average. These counts move charge from anions to cations, so they compare only between sites with like neighbours, and to about 0.03 electron. In our tests an imbalance of under 0.2 electron followed the gradient poorly.", "Where the asymmetry is near 1, Vzz's sign and axis say little.", "The remaining notes are on the crystal's structure and ground state.", "The ground state's band edges weren't searched for again with spin–orbit coupling, so its gap with that may be too wide.", "Without spin–orbit coupling, a wide gap in r²SCAN of an oxide of Bi is typically within about 10% of the measured edge of absorption."]}, "run_times": {"this_property": ["r²SCAN single point with electric field gradients (55 atoms, 54 k-points, 800 eV cutoff): 66 s on 16 vCPUs (AMD EPYC).", "r²SCAN single point (55 atoms, 54 k-points): 45 s on 16 vCPUs (AMD EPYC).", "Together these used 30 vCPU-minutes."]}}